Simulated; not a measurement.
{"formula": "PbSiO3", "space_group": "P2/c", "property": "relaxed structure and ground state", "method": {"name": "vdW-DF2", "program": "VASP 6.6.1", "in_general": "The crystal is relaxed with density functional theory in VASP, a plane-wave PAW code, using vdW-DF2, a nonlocal van der Waals functional, with spin. DFT starts from a learned potential's guess (PET-MAD or PET-OMat) where that lies near the starting structure, and from the starting structure too where the guess goes far. A few collinear magnetic orders are tried wherever a moment survives, and the relaxation keeps the starting symmetry unless such an order lowers it. All this is at 0 K, for perfectly ordered crystals, without zero-point energy, spin–orbit coupling or a Hubbard U. VASP gives the energies, forces and stresses, and our own optimiser moves the atoms and the cell, with the stress corrected for the finite cutoff.", "caveats": ["Spin–orbit coupling, which is left out, may narrow this gap. In our tests on 186 insulators with lead, pooled over methods from PBE and r²SCAN to hybrids and G₀W₀, it took 0.3 eV off the gap in the median, and up to 1.4."]}, "structure": {"cell": {"a": 11.455, "b": 7.235, "c": 13.358, "beta": 119.36}, "sites": [["Pb", "4g", 0.1311, 0.4362, 0.1776], ["Pb", "4g", 0.1949, 0.195, 0.8993], ["Pb", "4g", 0.4368, 0.1177, 0.349], ["Si", "4g", 0.1361, 0.0919, 0.6081], ["Si", "4g", 0.2471, 0.3174, 0.4654], ["Si", "4g", 0.4665, 0.3712, 0.8469], ["O", "2a", 0, 0, 0], ["O", "2f", 0.5, 0.728, 0.25], ["O", "4g", 0.0952, 0.2079, 0.6932], ["O", "4g", 0.1396, 0.4513, 0.3611], ["O", "4g", 0.1808, 0.2624, 0.5482], ["O", "4g", 0.2434, 0.075, 0.1659], ["O", "4g", 0.2806, 0.1305, 0.4157], ["O", "4g", 0.3681, 0.4502, 0.2921], ["O", "4g", 0.3844, 0.4408, 0.5462], ["O", "4g", 0.4043, 0.2108, 0.8941]], "relaxed_in": "vdW-DF2", "starting_structure": "a measured one from the Crystallography Open Database", "before_relaxation": {"space_group": "P2/c", "cell": {"a": 11.23, "b": 7.08, "c": 12.951, "beta": 119.57}, "sites": [["Pb", "4g", 0.1292, 0.4333, 0.1739], ["Pb", "4g", 0.199, 0.1959, 0.9001], ["Pb", "4g", 0.4373, 0.1143, 0.3469], ["Si", "4g", 0.1378, 0.093, 0.6086], ["Si", "4g", 0.2494, 0.3176, 0.4616], ["Si", "4g", 0.4641, 0.3746, 0.8461], ["O", "2a", 0, 0, 0], ["O", "2f", 0.5, 0.7249, 0.25], ["O", "4g", 0.1005, 0.2065, 0.6964], ["O", "4g", 0.1399, 0.4503, 0.3538], ["O", "4g", 0.1842, 0.2542, 0.5424], ["O", "4g", 0.2501, 0.0735, 0.171], ["O", "4g", 0.289, 0.1272, 0.4159], ["O", "4g", 0.3626, 0.4442, 0.2868], ["O", "4g", 0.3838, 0.4403, 0.5419], ["O", "4g", 0.3999, 0.2125, 0.8929]]}}, "values": {"volume_Å3_per_atom": 16.08, "density_g_per_cm3": 5.85, "formation_energy_eV_per_atom": -2.367, "band_gap_eV": 2.93, "least_direct_gap_eV": 2.96, "magnetic_order": "none"}, "measured": ["Measured at an unlisted temperature: a = 11.230 Å, b = 7.080 Å, c = 12.951 Å and β = 119.57° (Boucher and Peacor, Zeitschrift für Kristallographie 126, 98, 1968; COD 9008141). The relaxed volume is 7.7% larger. In the measured cell, the relaxed fractional coordinates put every atom within 0.12 Å of its measured place."], "notes_on_the_results": {"notes": ["Relaxed PbSiO₃: space group P2/c, 60 atoms in the primitive cell, 16.08 Å³ per atom, 5.85 g/cm³", "Neighbours: Pb1 has 6 O at 2.38 to 3.00 Å [2 more O at 3.55 to 3.59 Å]. Pb2 has 5 O at 2.41 to 2.92 Å [3 more O at 3.37 to 3.43 Å]. Pb3 has 4 O at 2.36 to 2.53 Å [PbO₄, all to one side, with angles of 74 to 155°]. Si1, Si2 and Si3 have 4 O at 1.62 to 1.68 Å [SiO₄ tetrahedron, angles 102 to 117°]. O1 has 2 Si at 1.66 Å (180° apart). O2 and O9 have 2 Si at 1.67 to 1.68 Å (129° apart). O3 and O4 have 1 Si at 1.65 to 1.66 Å and 3 Pb at 2.41 to 2.92 Å. O5 has 2 Si at 1.67 and 1.68 Å (147° apart) and 1 Pb at 3.00 Å. O6 has 1 Si at 1.62 Å and 2 Pb at 2.38 and 2.95 Å. O7, O8 and O10 have 1 Si at 1.63 to 1.64 Å and 2 Pb at 2.36 to 2.53 Å. The shortest Si–Si distance is 3.02 Å, Pb–Si 3.50 Å and Pb–Pb 3.58 Å.", "Formation energy: −2.367 eV per atom, from fcc Pb (space group Fm-3m), Si (space group Fd-3m) and O₂ molecules.", "Magnetism: no moments survive from a start with parallel spins.", "Band gap (vdW-DF2): 2.93 eV, indirect, from a point near k = (0, 0.5, 0.39) to the zone-boundary point k = (0, 0.5, 0). At their nearest, the two edges' k-points lie 0.21 Å⁻¹ apart. The least direct gap is 2.96 eV, at a point near k = (0, 0.5, 0.11). Spin–orbit coupling, which is left out, may narrow this gap. In our tests on 186 insulators with lead, pooled over methods from PBE and r²SCAN to hybrids and G₀W₀, it took 0.3 eV off the gap in the median, and up to 1.4. Here k is in the reciprocal axes of the conventional cell."]}, "run_times": {"this_calculation": ["The learned potential PET-MAD, first guess at the structure, which DFT may not use (60 atoms): 14 s on 4 vCPUs (Intel Xeon).", "VASP, vdW-DF2 single point, 2 runs (60 atoms): 7.5 min (9 k-points, spin-polarised, light settings) and 21 min (24 k-points) on 32 vCPUs.", "The learned potential PET-OMat, finite-difference Hessian to precondition DFT's relaxation (60 atoms): 19 s on 4 vCPUs (AMD EPYC).", "VASP, vdW-DF2 relaxation (60 atoms, 9 k-points, 5 steps): 37 min on 32 vCPUs (Intel Xeon).", "VASP, vdW-DF2 single point with band energies (60 atoms, 12 k-points, bands at 124 k-points): 86 min on 32 vCPUs (Intel Xeon).", "Together these used 81 vCPU-hours."]}}